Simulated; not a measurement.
{"formula": "Cs2BaI2Cl2", "space_group": "I4/mmm", "property": "refractive index and optical absorption", "method": {"name": "r²SCAN with spin–orbit coupling, by independent particles, with the shift that would give HSE06's gap without the coupling, and without excitons, local fields or phonons", "program": "dft", "known_error": "In our tests it missed 15 measured gaps of compounds of Tl, Pb or Bi by 0.4 eV on average, mostly too low, and eight refractive indices were 4% too high."}, "notes": ["Each transition is smeared by 0.1 eV, which limits how well an onset is placed.", "The onsets rest on HSE06's gap, which is too narrow in such halides, and leave out excitons, which lower a real edge and so take back part of that error. In our tests on five, that gap lay from 1.5 eV under the measured edge of absorption to 0.3 above it.", "The remaining notes are on the crystal's structure and ground state.", "The gap of a halide in r²SCAN+rVV10 is typically 25 to 35% too narrow, by our tests.", "With spin–orbit coupling a gap in r²SCAN+rVV10 is usually too narrow, so it needn't be nearer the real one than the gap without."], "structure": {"cell": {"a": 5.877, "c": 19.396}, "sites": [["Cs", "4e", 0, 0, 0.3681], ["Ba", "2a", 0, 0, 0], ["I", "4e", 0, 0, 0.1742], ["Cl", "4c", 0, 0.5, 0]], "relaxed_in": "r²SCAN+rVV10", "starting_structure": "a calculated one from the Alexandria database"}, "values": {"refractive_index_at_long_wavelengths": 1.69, "electronic_permittivity": 2.87, "refractive_index_at_589_nm": 1.73, "refractive_index_at_589_nm_by_polarisation": {"across c": 1.71, "along c": 1.76}, "birefringence_at_long_wavelengths": 0.041, "birefringence_at_589_nm": 0.047, "abbe_number": 28, "onset_of_direct_absorption_at_1_per_μm_eV": 4.76, "onset_above_band_gap_eV": 0.07, "onset_of_direct_absorption_at_10_per_μm_eV": 5.34, "direct_absorption_at_589_nm_per_μm": 0, "efficiency_of_an_ideal_solar_cell_0.5_μm_thick_by_direct_absorption_percent": 0.0}, "ground_state": {"method": "r²SCAN+rVV10", "program": "dft", "energy_above_hull_meV_per_atom": 97, "magnetic_order": "none"}, "notes_on_the_results": {"notes": ["Every transition is moved up by 0.37 eV, which without the coupling would make the least direct gap 4.99 eV, as in HSE06. The coupling narrows r²SCAN's least direct gap by 0.30 eV, to 4.32 eV, which the shift makes 4.69 eV. It narrows r²SCAN's band gap by 0.30 eV, and the same change turns the 4.99 eV in HSE06 into 4.69 eV.", "The polarisations' onsets lie close together: their spread, from where one reaches 1 per μm to where all do, is 0.05 eV.", "Up to 12 eV, the mean ε₂, smoothed by 0.1 eV, has a peak of 4.3 at 7.6 eV.", "Without the coupling, by the same functional and shift, absorption would reach 1 per μm at 5.02 eV, which is 0.03 eV above its band gap of 4.99 eV; the index at 589 nm would be 1.73; the Abbe number would be 28.7; a film's efficiency would be 0.0%."]}, "run_times": {"this_property": ["r²SCAN single point, 2 runs (7 atoms): 7 s (32 k-points) and 9 s (147 k-points) on 4 vCPUs (Intel Xeon).", "r²SCAN single point with band energies, 2 runs (7 atoms, 32 k-points): 10 s (bands at 17 k-points) and 30 s (bands at 39 k-points) on 4 vCPUs (Intel Xeon).", "HSE06 single point with band energies (7 atoms, 25 k-points, bands at 5 k-points): 20 s on 16 vCPUs (Intel Xeon).", "r²SCAN+SOC single point with band energies (7 atoms, 32 k-points, with a search for the band edges over many further k-points): 18 s on 16 vCPUs (Intel Xeon).", "r²SCAN+SOC single point with independent-particle optics (7 atoms, 75 k-points, 4,800-point k-mesh for the optics, 196 bands): 12 min on 16 vCPUs (Intel Xeon).", "r²SCAN single point with independent-particle optics (7 atoms, 75 k-points, 4,800-point k-mesh for the optics, 98 bands): 78 s on 16 vCPUs (Intel Xeon).", "r²SCAN single point with independent-particle optics (7 atoms, 75 k-points, 98 bands, k·p interpolation between the k-points): 73 s on 4 vCPUs (Intel Xeon).", "Together these used 3.9 vCPU-hours."]}}